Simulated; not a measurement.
{"formula": "ThPo2", "space_group": "P-3m1", "property": "relaxed structure and formation energy", "method": {"name": "r²SCAN+rVV10", "program": "our DFT code", "known_error": "On layered crystals in our tests, it missed measured formation enthalpies by 0.08 eV per atom and volumes by 1.9% on average."}, "notes": ["A learned potential took the relaxation's first steps, and DFT finished it. No distortion of lower symmetry was looked for, except any that an order of spins or orbitals brings, so the crystal may be unstable against one.", "The values with spin–orbit coupling rest on a further run, with no atom moved. All the others leave it out. In our tests on ThN and ThTe, the coupling raised the formation energy by 0.01 eV per atom in our DFT code, but by 0.06 and 0.03 in VASP.", "The hull is built from a list of measured and predicted phases of these elements, in the same method. Most of those were relaxed by a learned potential and then loosely by DFT, which in a few left the potential's cell as it was.", "In our tests the cohesive energies of Th to Cm missed by up to 1 eV per atom.", "Without spin–orbit coupling, which lowers free atoms of Tl, Pb, Bi and Po, the cohesive energy is too high.", "The density takes Po's mass number as 209.", "Nearly all the compounds of Po from which the hull is built are copies of like elements' compounds, so a missing competing phase is likelier than usual.", "Without spin–orbit coupling, the gap in r²SCAN+rVV10 of a compound of Pb, Bi or Po can be far wider than the real one, as it is in PbTe and Bi₂Te₃.", "With spin–orbit coupling a gap in r²SCAN+rVV10 is usually too narrow, so it needn't be nearer the real one than the gap without."], "values": {"formation_energy_eV_per_atom": -1.019, "energy_above_hull_meV_per_atom": 53, "cohesive_energy_eV_per_atom": 4.77, "band_gap_eV": 1.33, "gap_is_direct": false, "least_direct_gap_eV": 1.65, "density_g_per_cm3": 8.55, "volume_Å3_per_atom": 42.06, "magnetic_order": "none", "formation_energy_with_spin_orbit_eV_per_atom": -0.926, "band_gap_with_spin_orbit_eV": 0.83, "least_direct_gap_with_spin_orbit_eV": 1.03, "dimensions_of_bonding": 2, "is_polar": false, "nearest_neighbours_Å": {"Th–Po": 3.23}, "neighbours": {"Th": "6 Po at 3.23 Å [octahedron]", "Po": "3 Th at 3.23 Å"}, "lowest_mixture_of_other_formulas": [{"formula": "Th7Po12", "space_group": "P-6", "share_of_atoms": 0.576, "formation_energy_eV_per_atom": -1.076, "structure_is_by_analogy": true}, {"formula": "Th2Po5", "space_group": "C2/m", "share_of_atoms": 0.424, "formation_energy_eV_per_atom": -0.969, "structure_is_by_analogy": true}], "energy_above_that_mixture_meV_per_atom": 11}, "structure": {"cell": {"a": 4.548, "c": 7.044}, "sites": [["Th", "1a", 0, 0, 0], ["Po", "2d", "1/3", "2/3", 0.2659]], "relaxed_in": "r²SCAN+rVV10", "before_relaxation": {"source": "a guess, made by putting other elements into another crystal's structure, with its cell estimated from like compounds, by learned potentials and a fit to DFT's volumes", "space_group": "P-3m1", "cell": {"a": 4.62, "c": 7.545}, "sites": [["Th", "1a", 0, 0, 0], ["Po", "2d", "1/3", "2/3", 0.2431]]}}, "notes_on_the_results": {"notes": ["The strongest bonds, judged by their lengths, form layers, and the shortest contact between those is Po–Po at 4.22 Å.", "The formation energy is relative to fcc Th and simple cubic Po.", "The crystal lies 53 meV per atom above another structure of this formula, one built by analogy with a form of UTe₂, in space group Immm. That structure has a formation energy of −1.073 eV per atom and 34.7 Å³ per atom, and is listed with 6 atoms in its primitive cell. On its own mesh of k-points, that structure's gap is zero in r²SCAN+rVV10.", "The relaxed crystal is itself among the listed phases, one built by analogy with a form of ZrTe₂.", "Polonium and thorium have no stable isotopes, so this crystal is radioactive.", "No moments survive from a start with parallel spins.", "The band gap is indirect, from a point near k = (0.06, 0.02, 0) to L. The least direct gap lies at L. Here k is in the reciprocal axes of the conventional cell."]}, "run_times": {"relaxation_and_ground_state": ["The learned potential PET-MAD, first guess at the structure, which DFT may not use (3 atoms): 11 s on 4 vCPUs (Intel Xeon).", "Our DFT code, r²SCAN+rVV10 single point, 2 runs (3 atoms, 75 k-points): 4 s and 16 s (spin-polarised) on 4 vCPUs (AMD EPYC).", "Our DFT code, r²SCAN+rVV10 relaxation, 3 runs (3 atoms): from 17 s (100 k-points, 4 steps) to 66 s (384 k-points, 9 steps) on 4 vCPUs (AMD EPYC), summing to 2.4 min.", "Our DFT code, r²SCAN+rVV10 single point with band energies, 4 runs (3 atoms, 100 k-points): from 6 s (bands at 52 k-points) to 8 s (bands at 68 k-points) on 4 vCPUs (AMD EPYC), summing to 26 s.", "Our DFT code, r²SCAN+rVV10+SOC single point with band energies (3 atoms, 75 k-points, bands at 10 k-points): 18 s on 4 vCPUs (AMD EPYC).", "Our DFT code, r²SCAN+rVV10+SOC single point with band energies (3 atoms, 75 k-points, with a search for the band edges over many further k-points): 28 s on 16 vCPUs (AMD EPYC).", "Together these used 22 vCPU-minutes."]}}